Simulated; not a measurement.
{"subject": "Segregation of H as an interstitial to the coincidence interface of Si-terminated NiSi2(111) with N-terminated TiN(111)", "series": ["Guests as interstitials at the coincidence interface of Si-terminated NiSi2(111) with N-terminated TiN(111), in which the guest changes", "H as an interstitial at the interfaces of NiSi2 (fluorite), in which the other material or the faces that meet changes"], "method": "Plane-wave PAW r²SCAN, at a cutoff of 510 eV, with no spin–orbit coupling, zero-point energy or entropy. The periodic cell has 192 sites and one guest for every 0.88 nm² of the interface, 10.1 Å from its images. Its size is fixed, and its second interface, whose atoms are held, is 16.2 Å away across the NiSi2. The learned potential PET-MAD proposed forms at the interface from 90 starts. r²SCAN relaxed 6 of those forms, mostly the likeliest to be lowest. The perfect crystal, in a cell of 96 sites, was searched likewise. The potential also started the guest on the host's sites, with that atom pushed into a hole or onto the face, and in further holes. Forms that DFT found lower from those are included. Throughout, the perfect crystal included, the guest is an added atom. It may prefer another sort of site, which isn't compared here. A guest beside a vacancy wasn't tried, and a large one may lie lower there. Nor was it tried on the sites of the TiN or inside that, where it may lie lower. Relaxations ran to 0.015 eV/Å, looser than the program's default, on 4 k-points with a Gaussian smearing of 0.25 eV. Each energy is a single point on 27 k-points, at a smearing of 0.15 eV, with a search for lower electronic states, extrapolated to no smearing. In those the program solves a few k-points and interpolates to the rest, which isn't its default, and the search's trials take a coarser mesh. The other cells' meshes are about as dense. The other methods are such single points on r²SCAN's lowest structures, scaled to their own volume of NiSi2: PBEsol (480 eV, lengths × 1.0007) and RPBE (480 eV, lengths × 1.0174). Neighbours are an element's atoms up to 1.25 times as far as its nearest. A segregation energy is a form's energy less that of the guest's lowest form in the perfect crystal, so a negative one means that the interface binds it. Whether the guest would dissolve or precipitate isn't tested.", "known_errors": "In our tests on 6 cases at interfaces, twice the area moved the lowest segregation energy by 0.04 eV on average (8% of the mean size, and at most 0.11 eV), and the change in the work of separation by 0.07 eV on average (8% of the mean size, and at most 0.18 eV). Harder searches on other potentials found a form over 0.05 eV lower, in the bulk or at the interface, in none of 20 random cases, and on the faces in 4 of 20. None of those tests had a compound wire or SiO2. An added guest in a conducting compound has many forms. ", "lab_check": "Too few measurements could be compared to pass or fail our segregation energies at interfaces. Against the only one, a loosely measured enthalpy at Al's interface with Al₂O₃, r²SCAN bound the guest too weakly, by 57% of the measured size.", "clean_interface": {"method": "r²SCAN", "surface_cells_of_wire_and_partner": [7, 12], "angle_between_their_shortest_lattice_vectors_deg": 10.9, "wire_strain_percent": 0, "partner_principal_strains_percent": [-2.8, -2.8], "wire_thickness_A": 16.2, "partner_thickness_A": 8.8, "wire_atoms_in_a_full_layer": 21, "wire_atoms_added_at_the_interface": 3, "wires_outer_layers": [{"atoms": 24, "spacing_from_the_partners_first_layer_A": 2.59}], "pairs_across_the_interface": {"Ni-N": {"shortest_A": 3.07}, "Ni-Ti": {"shortest_A": 3.98}, "Si-N": {"shortest_A": 1.75, "within_2.18_A": {"pairs_per_nm2": 18.2, "mean_A": 1.8}}, "Si-Ti": {"shortest_A": 2.71, "within_3.25_A": {"pairs_per_nm2": 17.1, "mean_A": 2.85}}}, "a_layer_of_the_wire": "It has 3 planes, over which its values are means. The outermost plane is 1.34 Å from the partner's first layer.", "work_of_separation_J_m2": 2.69, "parted_face": "The faces keep the interface's own arrangement or number of atoms, so they aren't both perfect.", "work_of_adhesion_against_a_perfect_face_J_m2": 2.26, "work_of_parting_one_layer_within_the_wire_J_m2": 2.46, "doubts": ["Some of these results are doubtful; see the notes after them."], "found_by": "learned potentials' searches over translations and the number of the wire's formula units, with the lowest forms relaxed in r²SCAN. The orientation and termination were chosen, and the interface was kept sharp.", "antisites": "The clean interface already has Si on a site of the crystal's Ni (1.7 Å from the plane) and Ni on a site of the crystal's Si (4.1 Å from the plane). Sites here are named by their atoms in the clean cell. So a guest or vacancy in such an atom's place is really on the other sublattice, and its binding includes that antisite's removal, while the other element in its place restores the crystal's order.", "notes_on_the_results": {"doubts": ["At this strain the bare N-terminated face is metastable. "]}}, "in_the_perfect_crystal": [{"form": "interstitial", "r²SCAN": {"nearest_site_of_the_clean_cell_A": 2.07, "guest_to_neighbours_A": {"Si": [1.76]}, "guest_Voronoi_volume_A3": 9.3, "largest_move_of_the_host_A": 0.31, "guest_Bader_charge_e": -0.56}}, {"form": "interstitial", "r²SCAN": {"nearest_site_of_the_clean_cell_A": 1.39, "guest_to_neighbours_A": {"Ni": [1.57], "Si": [1.64, 1.64]}, "guest_Voronoi_volume_A3": 9.8, "largest_move_of_the_host_A": 0.25, "guest_Bader_charge_e": -0.72, "above_the_lowest_eV": 0.21}}], "at_the_interface": [{"form": "interstitial, 0.2 Å from the plane", "such_places_per_nm2": 1.14, "r²SCAN": {"nearest_site_of_the_clean_cell_A": 1.1, "guest_to_neighbours_A": {"N": [1.04]}, "guest_Voronoi_volume_A3": 10.4, "largest_move_of_the_host_A": 0.16, "guest_Bader_charge_e": 0.37, "segregation_energy_eV": -1.77}}, {"form": "interstitial, on the plane", "such_places_per_nm2": 1.14, "r²SCAN": {"nearest_site_of_the_clean_cell_A": 1.1, "guest_to_neighbours_A": {"N": [1.04]}, "guest_Voronoi_volume_A3": 10.4, "largest_move_of_the_host_A": 0.16, "guest_Bader_charge_e": 0.39, "segregation_energy_eV": -1.72}}, {"form": "interstitial, 1.0 Å from the plane", "such_places_per_nm2": 1.14, "r²SCAN": {"nearest_site_of_the_clean_cell_A": 1.6, "guest_to_neighbours_A": {"Ni": [1.56], "Si": [1.67]}, "guest_Voronoi_volume_A3": 10.5, "largest_move_of_the_host_A": 0.08, "guest_Bader_charge_e": -0.41, "segregation_energy_eV": -1.56}}, {"form": "interstitial, on the plane", "such_places_per_nm2": 1.14, "r²SCAN": {"nearest_site_of_the_clean_cell_A": 1.08, "guest_to_neighbours_A": {"N": [1.02]}, "guest_Voronoi_volume_A3": 10.3, "largest_move_of_the_host_A": 0.16, "guest_Bader_charge_e": 0.39, "segregation_energy_eV": -1.55}}, {"form": "interstitial, 1.2 Å from the plane", "such_places_per_nm2": 1.14, "r²SCAN": {"nearest_site_of_the_clean_cell_A": 1.39, "guest_to_neighbours_A": {"Ni": [1.57], "Si": [1.62]}, "guest_Voronoi_volume_A3": 10.6, "largest_move_of_the_host_A": 0.24, "guest_Bader_charge_e": -0.54, "segregation_energy_eV": -1.51}}, {"form": "interstitial, 1.0 Å from the plane", "such_places_per_nm2": 1.14, "r²SCAN": {"nearest_site_of_the_clean_cell_A": 1.49, "guest_to_neighbours_A": {"Ni": [1.52], "Si": [1.71]}, "guest_Voronoi_volume_A3": 10.5, "largest_move_of_the_host_A": 0.1, "guest_Bader_charge_e": -0.45, "segregation_energy_eV": -1.44}}], "lowest_form": {"segregation_energy_eV": {"r²SCAN": -1.77, "PBEsol": -1.64, "RPBE": -1.62}, "agreement": "The methods agree on the sign. In r²SCAN, PBEsol and RPBE the interface binds the guest. They span 0.15 eV, or 8% of the largest."}, "cohesion": {"method": "The cell is parted between its two materials by 13 Å of vacuum, with a dipole correction, and relaxed. The change in the work of separation is the guest's energy on the faces less that in its lowest form at the interface (Rice and Wang's measure), so a positive one strengthens it and a negative one embrittles it. This is ideal brittle parting, with no plasticity, and it matters only as far as the guest gathers there. r²SCAN relaxed 10 of the potential's forms on the faces. The two materials stay joined at the cell's second interface.", "lab_check": "This sort missed its lab check, of the sign of a guest's effect on adhesion. With the guest in the lowest form that counted on either face, r²SCAN (in some cases r²SCAN+rVV10) had the right sign in 12 of 13 cases where it lowers a measured adhesion, and in 6 of 11 where it raises one (3 of 11 before we found values on oxides' faces unsound, and stopped counting them). With the guest kept on the wire's face those were 9 of 13 and 9 of 11. Most of the measurements are loose, and a bare face can be far more reactive than a real one.", "doubts": ["Some of these results are doubtful; see the notes after them."], "with_the_guest_on_the_face_of_the_wire": {"form": "added, 1.0 Å beyond the outermost plane of the face of NiSi2", "r²SCAN": {"guest_to_neighbours_A": {"Si": [1.49]}, "largest_move_of_the_host_A": 0.7, "guest_Bader_charge_e": -0.67, "change_in_work_function_eV": -0.07, "segregation_energy_eV": -2.62}, "change_in_work_of_separation_eV_per_guest": {"r²SCAN": -0.85, "PBEsol": -0.54, "RPBE": -0.71}, "at_this_coverage": {"r²SCAN": {"J_m2": -0.15, "percent_of_the_clean_work": -5.8}}, "agreement": "The methods agree on the sign. In r²SCAN, PBEsol and RPBE it lowers the work of this parting, which isn't the easiest. They span 0.31 eV, or 36% of the largest."}, "with_the_guest_on_the_face_of_the_other_material": {"form": "added, 1.1 Å beyond the outermost plane of the face of TiN", "r²SCAN": {"guest_to_neighbours_A": {"N": [1.02]}, "largest_move_of_the_host_A": 0.08, "guest_Bader_charge_e": 0.45, "change_in_work_function_eV": -0.66, "segregation_energy_eV": -3.21}, "change_in_work_of_separation_eV_per_guest": {"r²SCAN": -1.45, "PBEsol": -1.37, "RPBE": -1.27}, "at_this_coverage": {"r²SCAN": {"J_m2": -0.26, "percent_of_the_clean_work": -9.8}}, "agreement": "The methods agree on the sign. In r²SCAN, PBEsol and RPBE it lowers the work of separation of the interface. They span 0.18 eV, or 12% of the largest."}, "notes_on_the_results": {"doubts": ["The clean NiSi2 parts more easily within itself, so this isn't where the joint would break, and its own atoms may also gain by staying on the other face.", "So its faces are metastable, and the value of a guest that disturbs them is unsure by up to about 1.0 eV."]}}, "structure": {"about": "The lowest form at the interface, relaxed in r²SCAN, in Å, from the guest outwards. The interface is normal to z.", "cell": [[9.52, 3.298, 0.0], [-7.616, 6.596, 0.0], [-0.016, -0.353, 24.929]], "atoms": "H 0.00 0.00 0.00; N 0.45 -0.54 0.77; Ni -0.24 0.46 -2.09; Si 1.67 -1.63 -0.08; Ti -1.00 0.72 1.99; Si -2.25 -0.26 -0.95; N -0.56 2.36 0.76; N -2.51 0.05 0.78; Si -0.26 2.52 -1.02; Ti 1.85 0.19 2.18; Ti -0.08 -2.03 2.18; N 2.32 1.83 0.83; N 3.04 -0.86 0.82; N -1.52 -2.74 0.97; Si -0.05 -1.65 -2.91; N 1.15 -3.09 0.90; Si 1.77 1.45 -2.76; N 0.58 1.27 3.31; Si 3.55 0.73 0.01; N -1.33 -0.94 3.27; Ti 0.85 2.89 2.11; Si -0.34 -3.70 0.06; Si -2.19 -2.64 -1.54; Si -2.00 1.64 -2.80; Ti -2.92 -1.57 1.94; Ni 1.95 -2.58 -2.07; N 1.57 -1.51 3.32; Ni -0.30 -3.73 -2.07; Si 2.54 3.46 0.06; N -2.25 1.78 3.21; Ti -1.95 3.39 1.89; Si -0.05 0.49 -4.35; Ti -3.86 1.21 1.85; Ti 2.88 -2.66 2.10; Ni 3.87 0.51 -2.14; Ni 1.76 3.65 -2.09; Ti 0.28 -0.38 4.53; Ni -3.94 0.67 -2.20; N -3.61 2.87 0.72; Ni -1.91 3.78 -2.13; Si -3.80 2.83 -1.07; N 3.44 0.68 3.38; Ti 3.82 2.35 2.24; N -0.38 -3.71 3.35; Si 3.85 -1.67 -2.79; Si -3.79 -1.62 -3.00; N 4.92 1.18 0.99; Ti -0.64 2.35 4.56; Ti -2.58 0.13 4.48; N -0.39 3.97 3.31; Ni -1.89 -2.81 -3.95; Ti 4.73 -0.49 2.13; N -4.11 -0.42 3.29; Ti 2.18 1.82 4.60; N 2.49 3.45 3.38; Si 1.92 -2.71 -4.35; Ni 0.05 -1.64 -5.24; Ti -1.64 -2.62 4.54; Ti 3.13 -0.95 4.58; Ti 1.25 -3.15 4.56; N -5.56 0.66 0.98; Ni 1.87 1.56 -5.19; Ni -1.93 1.58 -5.19; Si 3.79 0.48 -4.41; Si 5.74 -0.99 -0.86; N 4.41 -2.11 3.31; N -0.96 0.73 5.78; Si -3.86 0.55 -4.45; Si -5.70 -0.58 -1.79; Si 1.86 3.75 -4.37; N -0.05 -2.05 5.72; N 1.88 0.14 5.79; Si -1.93 3.78 -4.39; N 5.94 -1.45 0.85; Si -1.91 -0.66 -5.88; Si 1.92 -0.61 -5.96; Ti -3.51 2.85 4.55; N -5.05 2.32 3.32; Si -0.03 2.66 -5.94; Ti 1.24 4.53 4.59; N 0.90 2.91 5.84; N -2.90 -1.48 5.77; Ni 3.84 -1.69 -5.22; Ni -3.88 -1.65 -5.26; Si -5.91 1.80 -2.75; Ti 5.02 1.21 4.58; Si -0.12 -3.83 -5.83; N 2.86 -2.67 5.80; N -3.81 1.23 5.82; N -1.94 3.43 5.87; Ti -1.21 -0.91 6.93; Ti -5.39 0.68 4.58; N 6.29 0.12 3.31; Ti 0.69 1.24 7.09; Ti -6.64 1.83 2.25; Ti 1.53 -1.63 6.95; N 3.77 2.34 5.83; N 4.71 -0.44 5.84; Si -3.84 2.71 -5.92; Ti -2.21 1.75 7.12; Ti 5.96 -1.54 4.59; Si -0.01 -1.70 -7.50; Ti 7.49 -1.01 2.10; Ti -0.45 -3.63 6.96; Si 1.88 1.58 -7.48; Si -1.91 1.57 -7.48; Ti 3.45 0.62 7.09; Ni -5.79 1.66 -5.14; N 0.40 -0.46 8.12; Ti -4.11 -0.38 7.06; Ti -0.34 4.06 7.15; Si 5.78 -0.55 -5.86; Ti 2.44 3.47 7.08; Si -5.78 -0.56 -5.88; Si 7.55 -1.72 -2.89; N -8.14 1.30 0.88; Ni -1.90 -0.60 -8.29; N -0.58 2.34 8.19; Ni 1.91 -0.62 -8.31; Si -3.81 -1.70 -7.50; Si 3.83 -1.70 -7.50; N -2.45 0.05 8.25; Ti 4.33 -2.08 7.15; N -1.65 -2.47 8.12; Ni -0.01 2.69 -8.28; N 1.14 -3.25 8.13; N 2.30 1.80 8.35; N 2.99 -1.03 8.29; N -6.71 1.78 5.79; Si 0.00 0.49 -9.04; Ti -5.16 2.25 7.09; Ni -0.03 -3.88 -8.28; N -3.56 2.79 8.19; Ni 7.59 -1.79 -5.22; Ti 6.26 0.23 7.08; Ni -3.82 2.68 -8.25; N 7.52 -0.95 5.80; Si -5.77 1.63 -7.44; Si 1.61 -0.80 9.43; Si 1.90 -2.82 -9.03; Si -1.92 -2.80 -9.04; Si -1.95 -1.25 9.43; Si 3.80 0.52 -9.01; Si -3.84 0.48 -9.00; N 4.97 1.33 8.34; Si 1.90 3.80 -9.01; Si -1.91 3.79 -9.02; N -5.47 0.58 8.34; Ni -5.74 -0.59 -8.20; Ni 5.71 -0.60 -8.28; Si -0.18 2.31 9.86; N 5.94 -1.43 8.19; Si 3.78 2.34 9.22; Si 0.24 -4.13 9.44; Ni 1.87 1.31 10.41; Si -1.90 -0.61 -10.61; Si 1.90 -0.62 -10.62; Si 7.60 -1.70 -7.49; Ni -0.02 -2.07 10.63; Si -3.77 2.46 9.87; Ni -2.01 1.20 10.67; Si 0.01 2.70 -10.60; Si -0.06 0.13 11.17; Si -0.02 -3.89 -10.60; Ni -3.89 -2.11 10.41; Ni 0.03 0.52 -11.37; Ni 3.80 -1.98 10.65; Si 5.78 -1.08 9.87; Ni 0.05 4.47 10.64; Si -3.81 2.67 -10.59; Si 1.90 -3.14 11.17; Si -1.90 -3.20 11.16; N -8.28 1.40 8.29; Si 3.72 0.18 11.25; Ni -1.95 -2.79 -11.37; Ni 1.91 -2.85 -11.36; Si -3.84 0.05 11.25; Si -1.92 3.43 11.22; Ni -5.67 1.20 10.41; Si 1.96 3.46 11.26; Ni 3.78 0.54 -11.31; Ni -3.84 0.45 -11.31; Si -5.73 -0.60 -10.53; Si 5.69 -0.60 -10.60; Ni 1.94 3.80 -11.31; Ni -1.91 3.79 -11.37; Si 0.00 -1.71 -12.09; Si -1.94 1.54 -12.06; Si 1.91 1.63 -12.21; Si 3.77 -1.66 -12.07; Si -3.85 -1.72 -12.21; Si -5.69 1.56 -12.21; Si 7.66 -1.70 -12.08"}, "run_times": ["relaxations with the learned potential PET-MAD, which propose the guest's sites, 4 runs (96 to 192 atoms): 233 to 703 s each on 16 vCPUs (AMD EPYC, Intel Xeon).", "r²SCAN relaxation, 14 runs (96 to 193 atoms): 94 to 1,852 s each on 8 vCPUs (AMD EPYC, Intel Xeon).", "r²SCAN single point, with a search for lower electronic states, in the DFT code, 3 runs (96 to 97 atoms): 389 to 502 s each on 8 vCPUs (AMD EPYC).", "PBEsol stresses of the perfect crystal, for its lattice, in the DFT code (3 atoms): 6 s on 16 vCPUs (AMD EPYC).", "PBEsol single point, with a search for lower electronic states, in the DFT code, 2 runs (96 to 97 atoms): 231 to 288 s each on 8 vCPUs (AMD EPYC).", "RPBE stresses of the perfect crystal, for its lattice, in the DFT code (3 atoms): 6 s on 16 vCPUs (AMD EPYC).", "RPBE single point, with a search for lower electronic states, in the DFT code, 2 runs (96 to 97 atoms): 248 to 277 s each on 8 vCPUs (AMD EPYC).", "r²SCAN single point, with a search for lower electronic states, in the DFT code, 10 runs (192 to 193 atoms): 48 to 81 s each on one H100.", "PBEsol single point, with a search for lower electronic states, in the DFT code, 5 runs (192 to 193 atoms): 27 to 41 s each on one H100.", "RPBE single point, with a search for lower electronic states, in the DFT code, 5 runs (192 to 193 atoms): 27 to 53 s each on one H100.", "r²SCAN relaxation, 21 runs (192 to 193 atoms): 18 to 37 s each on one H100."]}